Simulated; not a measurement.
{"series": "Ag through openings in monolayer 1T-PtS₂", "what_changes": "the opening", "about": "These values are gathered from the members' own records, and the series may have further members that aren't given here. A pair of members is compared in the methods that have both. The methods disagree on it if two put it in opposite orders, each by more than any stated margin, and it's otherwise too close to tell if one is within that margin. Signs are counted likewise. A percentage is null where the mean size is within the margin. Agreement between methods doesn't show that they're right.", "quantities": [{"quantity": "the barrier for one neutral atom to pass through, from where it lands on the upper face (0 where it falls into the opening; a low one can hide a deep trap, as it leaves out the energy to get away), in eV", "methods_and_checks": ["Plane-wave PAW DFT in our DFT code, on a neutral, free-standing sheet. r²SCAN+rVV10 (in TaS₂ and NbS₂, rev-vdW-DF2) relaxed the minima and paths, which the learned potential PET-MAD-S 1.6 proposed, and the other functionals are single points at its structures. The barriers are unchecked, as we found no measured one for a metal's passage through a known opening. Against related measurements, mostly on supported sheets or bulk crystals, r²SCAN+rVV10 missed two of our marks. Taking a top under the free atom's energy plus 0.3 eV as passable, it gave 4 of 5 reported outcomes (3 of them inferred with DFT's help), but not the only one that was blocked, Au at bilayer silica. For K on graphene it gave a binding 46% (0.46 eV) stronger, and a height just over 7% lower, than those on graphite, against marks of 25% and 7%. It met our marks on 6 bond lengths in graphene's holes (1.2% off on average; 4 are EXAFS fits of N-doped carbon powders) and on adatoms' sites and magnetism (5 of 6 right, but not Co's site). The search can miss a lower path or minimum. A second one, with other random starts and twice the effort, moved 5 of 58 random cases' barriers by over 0.1 eV: one down by 0.4 eV (53%), and four up by 8 to 14%. Another learned potential led DFT to a barrier over 0.1 eV lower in 2 of 27 (by 4 to 5%), and to such a deeper minimum in 1 of 28 (by 7% of its binding). Cells about twice as large moved 10 barriers by 0.05 eV on average (1.5% of their mean, but 45% of the smallest), and their binding energies by up to 7%, though the cases that depend most on the k-mesh weren't among them. In 4 cases VASP, on the same structures, differed by up to 0.02 eV in the barrier (at most 8%) and up to 0.13 eV in the binding energy (29% of that one)."], "members": [{"member": "no defect", "note": "The highest hop stays outside the sheet, on one face, so the crossing itself is easier than the barrier.", "r²SCAN+rVV10": 3.13, "HSE06+rVV10": 3.56, "rev-vdW-DF2": 2.91, "RPBE": 2.87}, {"member": "one S vacancy in the upper face", "r²SCAN+rVV10": 3.03, "HSE06+rVV10": 3.26, "rev-vdW-DF2": 2.78, "RPBE": 2.75}, {"member": "two S vacancies, one in each face and as close as they can be", "r²SCAN+rVV10": 1.85, "HSE06+rVV10": 2.0, "rev-vdW-DF2": 1.78, "RPBE": 1.77}], "agreement": {"margin": 0.1, "all methods": {"on_each_member's_sign": {"agree": 3, "disagree": 0}, "on_each_pair's_order": {"agree": 2, "disagree": 0, "too_close_to_tell": 1}}, "HSE06+rVV10 against r²SCAN+rVV10": {"on_each_member's_sign": {"agree": 3, "disagree": 0}, "on_each_pair's_order": {"agree": 2, "disagree": 0, "too_close_to_tell": 1}, "mean_difference": 0.27, "mean_absolute_difference_as_percent_of_the_mean_size": 10.1, "mean_absolute_difference_in_changes_between_members_as_percent_of_their_mean_size": 21.9}, "rev-vdW-DF2 against r²SCAN+rVV10": {"on_each_member's_sign": {"agree": 3, "disagree": 0}, "on_each_pair's_order": {"agree": 2, "disagree": 0, "too_close_to_tell": 1}, "mean_difference": -0.18, "mean_absolute_difference_as_percent_of_the_mean_size": 6.7, "mean_absolute_difference_in_changes_between_members_as_percent_of_their_mean_size": 14.1}, "RPBE against r²SCAN+rVV10": {"on_each_member's_sign": {"agree": 3, "disagree": 0}, "on_each_pair's_order": {"agree": 2, "disagree": 0, "too_close_to_tell": 1}, "mean_difference": -0.207, "mean_absolute_difference_as_percent_of_the_mean_size": 7.7, "mean_absolute_difference_in_changes_between_members_as_percent_of_their_mean_size": 15.6}}}, {"quantity": "the atom's binding energy in the deepest minimum that was found at the opening with the sheet's atoms in their places, from the free atom (positive where it binds), in eV", "methods_and_checks": ["Plane-wave PAW DFT in our DFT code, on a neutral, free-standing sheet. r²SCAN+rVV10 (in TaS₂ and NbS₂, rev-vdW-DF2) relaxed the minima and paths, which the learned potential PET-MAD-S 1.6 proposed, and the other functionals are single points at its structures. The barriers are unchecked, as we found no measured one for a metal's passage through a known opening. Against related measurements, mostly on supported sheets or bulk crystals, r²SCAN+rVV10 missed two of our marks. Taking a top under the free atom's energy plus 0.3 eV as passable, it gave 4 of 5 reported outcomes (3 of them inferred with DFT's help), but not the only one that was blocked, Au at bilayer silica. For K on graphene it gave a binding 46% (0.46 eV) stronger, and a height just over 7% lower, than those on graphite, against marks of 25% and 7%. It met our marks on 6 bond lengths in graphene's holes (1.2% off on average; 4 are EXAFS fits of N-doped carbon powders) and on adatoms' sites and magnetism (5 of 6 right, but not Co's site). The search can miss a lower path or minimum. A second one, with other random starts and twice the effort, moved 5 of 58 random cases' barriers by over 0.1 eV: one down by 0.4 eV (53%), and four up by 8 to 14%. Another learned potential led DFT to a barrier over 0.1 eV lower in 2 of 27 (by 4 to 5%), and to such a deeper minimum in 1 of 28 (by 7% of its binding). Cells about twice as large moved 10 barriers by 0.05 eV on average (1.5% of their mean, but 45% of the smallest), and their binding energies by up to 7%, though the cases that depend most on the k-mesh weren't among them. In 4 cases VASP, on the same structures, differed by up to 0.02 eV in the barrier (at most 8%) and up to 0.13 eV in the binding energy (29% of that one)."], "members": [{"member": "no defect", "r²SCAN+rVV10": 1.39, "HSE06+rVV10": 1.2, "rev-vdW-DF2": 1.12, "RPBE": 0.52}, {"member": "one S vacancy in the upper face", "r²SCAN+rVV10": 2.82, "HSE06+rVV10": 2.71, "rev-vdW-DF2": 2.32, "RPBE": 1.5}, {"member": "two S vacancies, one in each face and as close as they can be", "r²SCAN+rVV10": 3.14, "HSE06+rVV10": 3.12, "rev-vdW-DF2": 2.59, "RPBE": 1.78}], "agreement": {"margin": 0.1, "all methods": {"on_each_member's_sign": {"agree": 3, "disagree": 0}, "on_each_pair's_order": {"agree": 3, "disagree": 0}}, "HSE06+rVV10 against r²SCAN+rVV10": {"on_each_member's_sign": {"agree": 3, "disagree": 0}, "on_each_pair's_order": {"agree": 3, "disagree": 0}, "mean_difference": -0.107, "mean_absolute_difference_as_percent_of_the_mean_size": 4.4, "mean_absolute_difference_in_changes_between_members_as_percent_of_their_mean_size": 9.7}, "rev-vdW-DF2 against r²SCAN+rVV10": {"on_each_member's_sign": {"agree": 3, "disagree": 0}, "on_each_pair's_order": {"agree": 3, "disagree": 0}, "mean_difference": -0.44, "mean_absolute_difference_as_percent_of_the_mean_size": 18.0, "mean_absolute_difference_in_changes_between_members_as_percent_of_their_mean_size": 16.0}, "RPBE against r²SCAN+rVV10": {"on_each_member's_sign": {"agree": 3, "disagree": 0}, "on_each_pair's_order": {"agree": 3, "disagree": 0}, "mean_difference": -1.18, "mean_absolute_difference_as_percent_of_the_mean_size": 48.3, "mean_absolute_difference_in_changes_between_members_as_percent_of_their_mean_size": 28.0}}}]}